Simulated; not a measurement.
{"formula": "LuNiGa2", "space_group": "Cmcm", "property": "optical response and colour of a metal", "method": {"name": "r²SCAN", "program": "dft", "known_error": "In our tests on 21 metals, its reflectance near 633 nm missed the measured one by 4 percentage points in the median, but by 19 to 28 in copper, TiN and AuAl₂, and in an earlier test by 38 in VN."}, "notes": ["The spectrum is that of independent particles, without local fields or spin–orbit coupling. The free electrons' damping isn't calculated, but taken as 0.1 eV. The transitions between bands are smeared by 0.1 eV, and their lifetimes, which would smooth peaks and dips, are left out.", "A reflectance is a flat surface's at normal incidence, and the colour is that of its mirror reflection in daylight. They and ε are means over polarisations. The film is free-standing and has that mean ε, and the sunlight is AM1.5G. The sphere is far smaller than the wavelength, and a value for a range is a mean over photon energy.", "The lowest plasmon is taken as the first energy at which ε₁ rises through zero with an ε₂ under 2, or under 5 if that zero is sharp. The strongest peak of energy loss can lie far higher. Over 8 eV ε₁ often grazes zero, so the plasmon can be many eV wide, and another zero could have counted. Its energy hasn't been tested against measurement."], "caution": "The crystal's structure or ground state is in some doubt; see the notes after the results.", "structure": {"cell": {"a": 4.061, "b": 9.787, "c": 6.532}, "sites": [["Lu", "4c", 0, 0.0736, 0.25], ["Ni", "4c", 0, 0.7909, 0.25], ["Ga", "8f", 0, 0.3586, 0.0531]], "relaxed_in": "r²SCAN", "starting_structure": "a calculated one from the Materials Project"}, "values": {"unscreened_plasma_energy_of_free_electrons_eV": 4.24, "least_unscreened_plasma_energy_over_polarisations_eV": 3.5, "polarisation_of_plasmon_and_onset": "along a", "lowest_plasmon_eV": 14.93, "interband_onset_eV": null, "reflectance_percent": {"450 nm": 47, "550 nm": 55, "633 nm": 60, "650 nm": 60}, "permittivity_at_633_nm": {"ε1": -3.2, "ε2": 25}, "interband_ε2": {"0.5 eV": 45, "0.75 eV": 29, "1 eV": 18, "1.25 eV": 22, "1.5 eV": 27, "2 eV": 24, "3 eV": 13, "5 eV": 9.6}, "plasmonic_quality_−ε1/ε2_at_633_nm": 0.13, "colour_CIELAB": {"L*": 79, "a*": 2, "b*": 8, "C*": 8}, "sunlight_absorbed_by_an_opaque_piece_percent": 44, "daylight_through_a_10_nm_film_percent": 24, "width_of_hyperbolic_range_eV": 0.0, "absorption_of_a_small_sphere_in_water_um2_per_um3": {"400 to 700 nm": 16, "700 to 1350 nm": 5.2}, "mean_interband_ε2_from_800_to_2500_nm": 26}, "ground_state": {"method": "r²SCAN", "program": "dft", "energy_above_hull_meV_per_atom": 0, "magnetic_order": "none"}, "notes_on_the_results": {"notes": ["The free electrons' plasma energy is 4.24 eV (5.1 along a, 4.0 along b and 3.5 along c). The plasmon is given for light polarised along a, where the crystal conducts best. That polarisation's ε₁ first rises through zero at 1.28 eV, but with an ε₂ of 10 that is too damped to count as a plasmon. The lowest zero that is sharp, or has little loss, is the plasmon at 14.93 eV.", "Up to 8 eV, the mean ε₂ of the transitions between bands has a local peak of 28 at 1.7 eV. For light polarised along a, the ε₂ of the transitions between bands is already over 1 at 0.3 eV, the lowest energy that is looked at, so no onset is given. A clear window, in which it stays under 1 just above the plasmon, is looked for only where the plasmon lies under 5 eV.", "At 633 nm, by axis, ε is 1.7 + 26i along a, −5.8 + 31i along b and −5.5 + 19i along c. Depending on the polarisation, it reflects 57% along a, 64% along b and 59% along c, a contrast of 7 points.", "The absorption of a small sphere of it in water has no strong, clear peak between 0.5 and 5 eV, but rises to 55 μm² per μm³ by 5 eV. The sphere's plasmon needs ε₁ near −3.5 and a small ε₂.", "From 3.41 eV to 4.76 eV, ε₁ is negative for one polarisation and positive for another, and that is the widest of several such stretches. But to count as hyperbolic it has to be larger in size than ε₂ in both, and no such range is 0.05 eV wide. Within that stretch it comes nearest at 4.56 eV, where ε is 4.0 + 12i along a, −1.8 + 9.1i along b and −3.2 + 8.2i along c.", "The remaining notes are on the crystal's structure and ground state.", "Learned potentials relaxed some other structures of this formula and put them higher, and DFT didn't calculate them, so one may still be lower."]}, "run_times": {"this_property": ["r²SCAN single point with independent-particle optics (8 atoms, 540 k-points, 60 empty bands): 65 min on 4 vCPUs (AMD EPYC)."]}}